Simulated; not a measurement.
{"film": "amorphous InGaZnO₄", "defect": "one added H", "method": "Plane-wave PAW DFT in VASP 6.6.1, with the potentials In_d, Ga_d_GW, Zn, O and H, at 450 eV, in a periodic amorphous cell of about 72 metal atoms, made self-consistent at the one k-point (¼, ¼, ¼). Each run begins with a rough one in PBEsol, which in a charged cell gives a BRMIX warning, as it starts from neutral atoms. Every run is a single point at a structure that r²SCAN relaxed in our DFT code, in a cell that a learned potential had quenched. A defect's structure is a minimum from a search about one site. It needn't be the lowest there, nor its charge the stable one. The cell has one defect for about 100 O, and a uniform background cancels any charge. Its O are matched to the perfect film's by the least movement, which also names any vacant site, and a distance from the defect is from the nearest of that site and its H. r²SCAN and LAK are meta-GGAs, and HSE06 is a screened hybrid. A shift is a core electron's binding energy, as XPS sees it, less its element's mean in the perfect cell. An initial-state shift has no hole, and is that of the depth of r²SCAN's 1s level, for the metals too. A shift with the hole comes from the cost in total energy of taking an electron from one atom's O 1s, In 3d, Ga 2p or Zn 2p shell and out of the cell, while the valence electrons relax, without spin, and the atoms and the other core electrons are held. That cost less the 1s level's depth is set against its mean over eight O, or two atoms of that metal, drawn at random from the perfect cell, and the difference is added to the initial-state shift. A defect's cell is aligned with the perfect one on the levels of the half of the atoms that lie furthest from the defect. The atoms described are any hydroxyl's O, the nearest metal to any H on metal and, where electrons are trapped, the nearby metal or pair of metals whose spheres gain most s electrons in r²SCAN. Beside an H, those must also match the metals that hold the electrons in our DFT code. If that leaves no O or no metal, the most changed one is added, which is that within 4 Å whose 1s level the defect moves most, up or down. In, Ga and Zn count as bonded to O within 2.65, 2.35 and 2.5 Å, and to H within 2.45, 2.2 and 2.25, and H to O within 1.3.", "film's_making": "The film is modelled by 8 cubic, periodic and stoichiometric cells of 168 atoms, with no surface and no hydrogen of their own. A learned potential cooled each from a melt, at 10 K/ps from 1,900 to 700 K, at no pressure. r²SCAN relaxed the cells to zero pressure, though a cube keeps a shear stress of about 1 GPa, and aged them: it put a vacancy (neutral, and +2) or a proton at each O, or a hydride beside each metal atom, relaxed, undid that and relaxed again, and kept any form that was over 0.04 eV lower with no O–O or metal–metal bond. A wider search can still find lower ones. A sputtered or ALD film isn't made so, and its structure may differ.", "known_errors": "An initial-state shift can have the wrong sign beside a defect: in our first 450 or so defects, r²SCAN's hole added 0.4 to 1.0 eV at a hydroxyl, and took 0.3 to 1.0 eV from a metal with trapped electrons, 0.2 ± 0.1 from a hydride's metal and 0.1 ± 0.2 from an O beside a vacancy. Beside a charged defect that was alone, with no free carriers, the shifts would be roughly 0.2 eV higher for each positive charge and lower for each negative one, which can be 100% of them, and that isn't added. The few drawn atoms leave the zero of the shifts with a hole unsure by about 0.04 eV, or 8% of a shift of 0.5 eV. In five defects' cells, a cutoff of 600 eV or four k-points moved r²SCAN's shifts by at most 0.01 eV, or 2% of their mean size. Between gases, such shifts were within about 5% of those of PySCF with all electrons, though each metal had only two or three gases. No larger cell was tried, and no second code has repeated a film.", "lab_check": "Against hydroxyls' measured O 1s shifts in eight crystalline hydroxides and oxyhydroxides, r²SCAN's were 14% (0.16 eV) off on average, mostly too small, which passes our bar of 25%. LAK's and HSE06's were 12% off. In amorphous InGaZnO₄, ZnGa₂O₄ and ZnAl₂O₄, seven separations of O 1s from a metal's line, less the same in that metal's own oxide, were 92% (0.23 eV) off in r²SCAN, which misses that bar, though the sources themselves scatter by 0.1 to 0.3 eV. The shifts of metal–metal bonds in GaSe and InSe had the right sign and were 33% too small, but are too few for a test. No shift at a vacancy or a hydride was checked.", "series": "XPS shifts: added H atoms in amorphous InGaZnO₄", "cell": {"name": "cell 2, site 100", "atoms_with_no_defect": "In24 Ga24 Zn24 O96", "side_Å": 12.93, "film's_density_g/cm³": 5.84}, "charge": "−1", "hydrogen_is": "H on metal", "atoms_within_4_Å_of_the_defect_or_described_below,_by_their_numbers_in_this_cell,_xyz_in_Å": "H 168: 0.00 0.00 0.00; In 1: -1.63 -0.57 0.09; Ga 36: 2.15 0.22 1.08; O 124: 1.87 1.50 -0.33; O 100: 1.13 -1.12 1.92; In 23: 0.00 2.25 -1.24; O 165: -1.16 2.28 0.46; O 156: -1.49 -1.06 -2.00; O 118: 0.67 0.97 -2.77; O 91: 1.23 1.40 2.36; O 144: 2.84 -1.01 -0.32; O 137: -2.10 0.13 2.30; In 7: -0.20 -0.11 3.13; In 18: 2.47 0.10 -2.03; O 167: 0.20 -3.28 -0.55; O 117: -2.30 -2.35 1.00; O 141: -3.41 0.53 -0.63; Ga 35: -0.41 -0.34 -3.60; Zn 59: -0.72 -2.86 -2.15; In 2: -0.04 3.28 1.91", "about_this_form": ["This form came from a search for H on metal, which usually isn't the lowest at this charge: in r²SCAN a hydroxyl beside a metal–metal bond is often lower."], "atoms": [{"line": "O 1s of atom 165", "is": "the most changed O within 4 Å", "neighbours_(and_how_many_O_each_metal_has)": "In at 2.05 Å (5 O), In at 2.09 Å (6 O), In at 2.16 Å (6 O)", "from_the_defect_Å": 2.6, "in_the_perfect_film": "In at 2.10 Å (5 O), In at 2.22 Å (6 O), In at 2.24 Å (5 O), In at 2.39 Å (6 O)", "moved_from_there_Å": 0.49, "initial-state_shift_in_r²SCAN_eV": -0.52, "of_which_the_change_from_the_perfect_film_eV": -0.94, "shift_with_the_hole_eV": {"r²SCAN": -0.55, "LAK": -0.56, "HSE06": -0.56}}, {"line": "In 3d of atom 1", "is": "the nearest metal to an H on metal", "neighbours": "O at 2.11, 2.15, 2.21 and 2.37 Å; H at 1.73 Å; nearest metal Zn at 3.06 Å", "from_the_defect_Å": 1.73, "in_the_perfect_film": "O at 2.09, 2.10, 2.23, 2.24 and 2.25 Å; nearest metal Zn at 3.02 Å", "moved_from_there_Å": 0.28, "initial-state_shift_in_r²SCAN_eV": 0.02, "of_which_the_change_from_the_perfect_film_eV": -0.38, "shift_with_the_hole_eV": {"r²SCAN": -0.16, "LAK": -0.16, "HSE06": -0.2}}], "other_atoms_within_4_Å": {"columns": "the atom (and its neighbours), its distance from the defect in Å, its initial-state shift in r²SCAN, and the change in that from the perfect film, in eV", "rows": ["Ga 36 (5 O) 2.42 -0.07 -0.17", "O 124 (In3Ga) 2.42 -0.12 -0.13", "O 100 (InGaZn) 2.49 -0.48 -0.66", "In 23 (5 O) 2.57 -0.01 -0.17", "O 156 (InGaZn2) 2.71 -0.51 -0.42", "O 118 (In2GaZn) 3.01 0.56 -0.03", "O 91 (In2Ga2) 3.01 -0.17 -0.33", "O 144 (In2Ga) 3.03 -0.21 -0.08", "O 137 (In2GaZn) 3.12 0.41 -0.14", "In 7 (5 O) 3.13 0.23 -0.24", "In 18 (5 O) 3.20 -0.01 -0.04", "O 167 (In2Zn) 3.33 -0.45 0.10", "O 117 (In2Zn) 3.44 -0.33 0.13", "O 141 (In2GaZn) 3.51 0.27 -0.04", "Ga 35 (5 O) 3.64 0.04 -0.08", "Zn 59 (4 O) 3.65 -0.55 -0.03", "In 2 (6 O) 3.80 -0.47 -0.61"]}, "initial-state_shifts_in_r²SCAN_of_the_cell's_96_O": {"mean_change_from_the_perfect_film_of_the_11_within_4_Å_eV": -0.23, "greatest_eV": {"here": 0.62, "at_the_same_sites_in_the_perfect_film": 0.64}, "number_over_+0.8_eV": {"here": 0, "at_the_same_sites_in_the_perfect_film": 0}}, "rough_addition_to_the_shifts_beside_the_defect_if_it_were_alone,_with_no_background_or_free_carriers,_as_a_point_charge_in_the_film's_calculated_static_permittivity_eV": -0.2, "mean_seconds_for_one_hole_on_16_vCPUs,_with_the_last_two_starting_from_r²SCAN's_orbitals": {"the start in PBEsol": 240, "r²SCAN": 518, "LAK": 490, "HSE06": 2526}, "run_times": ["r²SCAN ground state, with core levels and field gradients, in VASP, 2 runs (168 to 169 atoms): 1,125 to 1,333 s each on 16 vCPUs (AMD EPYC).", "single points with a core hole in r²SCAN, then LAK, then HSE06, in VASP, 2 runs (169 atoms): 3,057 to 4,494 s each on 16 vCPUs (AMD EPYC).", "LAK ground state, with core levels and field gradients, in VASP (169 atoms): 831 s on 16 vCPUs (AMD EPYC).", "HSE06 ground state, with core levels and field gradients, in VASP (169 atoms): 3,100 s on 16 vCPUs (Intel Xeon)."]}